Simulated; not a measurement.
{"material": "HfSeS on GeSe", "family": "stacked monolayers of unlike semiconductors", "design": {"first": "GeSe", "second": "HfSeS"}, "what": "The band offsets of one monolayer on another. The barrier for an electron is the second sheet's conduction edge less the first's, and for a hole the first's valence edge less the second's. Where a sheet's two faces are of different elements, the one named last faces the other sheet. A polar sheet's free structure may be given either way up. No sheet's stability was tested. Structures are Cartesian, in Å.", "method": "Each free sheet is relaxed in r²SCAN+rVV10 within its structure type, after a rough relaxation in PBEsol. Its band edges against the vacuum are HSE06's, with r²SCAN's shift by spin–orbit coupling. A slightly strained common cell, relaxed in r²SCAN+rVV10, adds the dipole that joining makes. It stands for a twisted or incommensurate stack, on which the spacing and binding depend. The sheets' mixing of states and screening of each other are left out, as are excitons, and an alloy is one ordered cell. All is in VASP, without spin polarisation.", "check_against_measurements": {"summary": "No barrier for electrons was scored against a measurement in this family. Five between dichalcogenides of Mo, W or Pt were missed by 0.07 eV on average (Baranowski 2017, Li 2021, Catanzaro 2023, Zhao 2024, Zhang 2025). The one that was found for another sheet, from MoS₂ into BN, is converted from two measurements for holes that disagree (Xing 2020, Huberich 2026), and the calculation is 1.3 eV under their mean. The barrier for holes failed its check, mostly through doubtful measurements that it missed by up to 2.8 eV, as from WSe₂ into SnS₂ (Zribi 2019). It was 0.4 to 0.5 eV too small into BN from three dichalcogenides (Ulstrup 2019, Sushko 2020, Magorrian 2022), and 0.4 too large from MoSe₂ into PbI₂ (Xiao 2020). From WS₂ into GaS it is 0.97 eV, against 0.58 for stoichiometric GaS and 0.92 for a sulphur-poor film (Lu 2021). The least change below is a guess from those misses. No binding energy was checked.", "properties": {"barrier for electrons": {"bar": "unchecked", "least_change_taken_as_resolved": "0.6 eV"}}, "failed": {"barrier for holes": "an error in a change of 1.12 eV, against a bar of 0.35 and 1.07 for predicting no change, mostly through three doubtful measurements among nine"}}, "first": {"name": "GeSe", "formula": "GeSe", "structure_type": "puckered, like black phosphorus", "edges_against_the_facing_vacuum_eV": {"r2SCAN": {"valence": -4.908, "conduction": -3.314}, "HSE06": {"valence": -5.065, "conduction": -3.193}, "HSE06_with_spin_orbit_shift": {"valence": -5.048, "conduction": -3.229}}, "edges_in_this_cell's_zone": ["0.55 Å⁻¹ from Γ", "0.65 Å⁻¹ from Γ"], "gap_eV": 1.819, "least_direct_gap_eV": 2.076, "vacuum_rise_from_far_to_facing_side_eV": -0.0, "before_relaxing": {"symbols": ["Ge", "Se", "Ge", "Se"], "cell": [[3.96, 0.0, 0.0], [0.0, 4.368, 0.0], [0.0, 0.0, 16.544]], "positions": [[0.0, 0.17472, 9.544], [1.98, 2.00928, 9.544], [1.98, 2.35872, 7.0], [0.0, -0.17472, 7.0]]}, "relaxed": {"symbols": ["Ge", "Se", "Ge", "Se"], "cell": [[3.786147, 0.0, 0.0], [0.0, 4.580577, 0.0], [0.0, 0.0, 16.58345]], "positions": [[0.0, 0.279277, 9.58345], [1.893074, 2.011011, 9.462981], [1.893074, 2.569566, 7.0], [0.0, 4.3013, 7.120468]]}}, "second": {"name": "HfSeS", "formula": "HfSeS", "structure_type": "octahedra, like CdI₂", "edges_against_the_facing_vacuum_eV": {"r2SCAN": {"valence": -6.076, "conduction": -4.917}, "HSE06": {"valence": -6.325, "conduction": -4.769}, "HSE06_with_spin_orbit_shift": {"valence": -6.178, "conduction": -4.767}}, "edges_in_this_cell's_zone": ["Γ", "M"], "gap_eV": 1.411, "least_direct_gap_eV": 2.289, "vacuum_rise_from_far_to_facing_side_eV": -0.069, "before_relaxing": {"symbols": ["S", "Hf", "Se"], "cell": [[3.6465, 0.0, 0.0], [-1.82325, 3.157962, 0.0], [0.0, 0.0, 17.129279]], "positions": [[-0.0, 2.105308, 7.0], [0.0, 0.0, 8.438812], [1.82325, 1.052654, 10.129279]]}, "relaxed": {"symbols": ["S", "Hf", "Se"], "cell": [[3.689182, 0.0, 0.0], [-1.844591, 3.194925, 0.0], [0.0, 0.0, 16.992775]], "positions": [[-0.0, 2.12995, 7.0], [-0.0, 0.0, 8.385896], [1.844591, 1.064975, 9.992775]]}}, "alignment": "type II, with electrons in HfSeS and holes in GeSe, 0.41 eV apart", "barriers_from_first_into_second_eV": {"electron": -1.406, "hole": 0.998}, "stack": {"principal_strains": [[0.0024, -0.0081], [0.0083, -0.0024]], "spacing_A": 3.248, "rigid_binding_meV_per_A2": 17.14, "rise_of_second_sheet_by_the_dipole_eV": 0.132, "before_relaxing": {"symbols": ["Ge", "Se", "Ge", "Se", "Ge", "Se", "Ge", "Se", "Ge", "Se", "Ge", "Se", "Ge", "Se", "Ge", "Se", "Ge", "Se", "Ge", "Se", "Ge", "Se", "Ge", "Se", "Ge", "Se", "Ge", "Se", "Ge", "Se", "Ge", "Se", "Ge", "Se", "Ge", "Se", "Ge", "Se", "Ge", "Se", "Ge", "Se", "Ge", "Se", "S", "Hf", "Se", "S", "Hf", "Se", "S", "Hf", "Se", "S", "Hf", "Se", "S", "Hf", "Se", "S", "Hf", "Se", "S", "Hf", "Se", "S", "Hf", "Se", "S", "Hf", "Se", "S", "Hf", "Se", "S", "Hf", "Se", "S", "Hf", "Se", "S", "Hf", "Se", "S", "Hf", "Se", "S", "Hf", "Se", "S", "Hf", "Se"], "cell": [[9.836974, 0.0, 0.0], [2.89374, 19.283266, 0.0], [0.0, 0.0, 23.338225]], "positions": [[7.358603, 17.42336, 9.58345], [8.239385, 15.007587, 9.462981], [8.752543, 14.793823, 7.0], [11.05373, 15.884099, 7.120468], [11.566887, 15.670336, 9.58345], [2.610696, 13.254562, 9.462981], [3.123854, 13.040799, 7.0], [5.425041, 14.131075, 7.120468], [5.938198, 13.917312, 9.58345], [6.81898, 11.501538, 9.462981], [7.332138, 11.287775, 7.0], [9.633325, 12.378051, 7.120468], [10.146482, 12.164287, 9.58345], [11.027265, 9.748514, 9.462981], [1.703449, 9.534751, 7.0], [4.004636, 10.625026, 7.120468], [4.517793, 10.411263, 9.58345], [5.398575, 7.99549, 9.462981], [5.911733, 7.781726, 7.0], [8.212921, 8.872002, 7.120468], [8.726077, 8.658239, 9.58345], [9.60686, 6.242466, 9.462981], [10.120017, 6.028702, 7.0], [2.584231, 7.118978, 7.120468], [3.097388, 6.905215, 9.58345], [3.97817, 4.489442, 9.462981], [4.491328, 4.275678, 7.0], [6.792516, 5.365954, 7.120468], [7.305672, 5.152191, 9.58345], [8.186455, 2.736418, 9.462981], [8.699612, 2.522654, 7.0], [1.163827, 3.61293, 7.120468], [1.676983, 3.399167, 9.58345], [2.557766, 0.983393, 9.462981], [3.070923, 0.76963, 7.0], [5.372111, 1.859906, 7.120468], [5.885268, 1.646143, 9.58345], [9.65979, 18.513635, 9.462981], [10.172948, 18.299871, 7.0], [9.580395, 0.106882, 7.120468], [3.150318, 19.176384, 9.58345], [4.031101, 16.760611, 9.462981], [4.544258, 16.546847, 7.0], [6.845446, 17.637123, 7.120468], [9.508448, 15.034184, 13.34545], [10.219753, 17.042857, 14.731346], [8.110097, 16.641123, 16.338225], [10.195493, 11.418572, 13.34545], [10.906798, 13.427245, 14.731346], [8.797142, 13.02551, 16.338225], [6.000441, 16.239388, 13.34545], [6.711746, 18.248061, 14.731346], [4.602091, 17.846327, 16.338225], [6.687487, 12.623776, 13.34545], [7.398792, 14.632449, 14.731346], [5.289136, 14.230714, 16.338225], [7.374532, 9.008163, 13.34545], [8.085837, 11.016837, 14.731346], [5.976182, 10.615102, 16.338225], [8.061578, 5.392551, 13.34545], [8.772883, 7.401225, 14.731346], [6.663227, 6.99949, 16.338225], [8.748623, 1.776939, 13.34545], [9.459928, 3.785612, 14.731346], [7.350272, 3.383878, 16.338225], [3.17948, 13.82898, 13.34545], [3.890786, 15.837653, 14.731346], [11.618103, 15.435919, 16.338225], [3.866526, 10.213367, 13.34545], [4.577831, 12.222041, 14.731346], [2.468175, 11.820306, 16.338225], [4.553571, 6.597755, 13.34545], [5.264876, 8.606429, 14.731346], [3.155221, 8.204694, 16.338225], [5.240617, 2.982143, 13.34545], [5.951922, 4.990816, 14.731346], [3.842266, 4.589082, 16.338225], [8.821402, 18.649796, 13.34545], [6.638967, 1.375204, 14.731346], [4.529311, 0.973469, 16.338225], [10.882538, 7.802959, 13.34545], [1.75687, 9.811633, 14.731346], [9.484188, 9.409898, 16.338225], [1.73261, 4.187347, 13.34545], [2.443915, 6.19602, 14.731346], [10.171233, 5.794286, 16.338225], [2.419656, 0.571735, 13.34545], [3.130961, 2.580408, 14.731346], [1.021305, 2.178673, 16.338225], [12.329408, 17.444592, 13.34545], [0.31, 0.17, 14.731346], [10.931058, 19.051531, 16.338225]]}, "relaxed": {"symbols": ["Ge", "Se", "Ge", "Se", "Ge", "Se", "Ge", "Se", "Ge", "Se", "Ge", "Se", "Ge", "Se", "Ge", "Se", "Ge", "Se", "Ge", "Se", "Ge", "Se", "Ge", "Se", "Ge", "Se", "Ge", "Se", "Ge", "Se", "Ge", "Se", "Ge", "Se", "Ge", "Se", "Ge", "Se", "Ge", "Se", "Ge", "Se", "Ge", "Se", "S", "Hf", "Se", "S", "Hf", "Se", "S", "Hf", "Se", "S", "Hf", "Se", "S", "Hf", "Se", "S", "Hf", "Se", "S", "Hf", "Se", "S", "Hf", "Se", "S", "Hf", "Se", "S", "Hf", "Se", "S", "Hf", "Se", "S", "Hf", "Se", "S", "Hf", "Se", "S", "Hf", "Se", "S", "Hf", "Se", "S", "Hf", "Se"], "cell": [[9.836974, 0.0, 0.0], [2.89374, 19.283266, 0.0], [0.0, 0.0, 22.86163]], "positions": [[7.360105, 17.421623, 9.62966], [8.24082, 15.011259, 9.50104], [8.742257, 14.791614, 7.029018], [11.054631, 15.888122, 7.168092], [11.567883, 15.661939, 9.639255], [2.618167, 13.246718, 9.478452], [3.113781, 13.032596, 7.011582], [5.428498, 14.135697, 7.165544], [5.931142, 13.90859, 9.638695], [6.839131, 11.495287, 9.498836], [7.32212, 11.281208, 7.027174], [9.632331, 12.383756, 7.139293], [10.135203, 12.158939, 9.616052], [11.045798, 9.75642, 9.511285], [1.696663, 9.533634, 7.036014], [4.008326, 10.628735, 7.130101], [4.514584, 10.410869, 9.607101], [5.411095, 8.002793, 9.511918], [5.902376, 7.782727, 7.034191], [8.217142, 8.876048, 7.152445], [8.72546, 8.650921, 9.625536], [9.61637, 6.23594, 9.518984], [10.109673, 6.028337, 7.044164], [2.587053, 7.125605, 7.16507], [3.089581, 6.907059, 9.639506], [3.98073, 4.494051, 9.526205], [4.481817, 4.273801, 7.049772], [6.790624, 5.376161, 7.141442], [7.286751, 5.152581, 9.621987], [8.189259, 2.751094, 9.496855], [8.690767, 2.519161, 7.024059], [1.163652, 3.622502, 7.132811], [1.66221, 3.389324, 9.607239], [2.577796, 0.990132, 9.462262], [3.066057, 0.768612, 7.0], [5.37945, 1.870178, 7.154417], [5.878202, 1.633863, 9.624349], [9.686379, 18.510518, 9.482814], [10.165412, 18.295309, 7.017586], [9.585898, 0.1163, 7.162162], [3.153141, 19.176254, 9.631145], [4.045826, 16.765808, 9.512742], [4.537772, 16.542125, 7.043341], [6.849274, 17.643226, 7.15716], [9.51016, 15.031117, 12.876643], [10.218487, 17.039558, 14.259019], [8.112686, 16.643141, 15.858217], [10.189831, 11.421949, 12.875678], [10.909047, 13.431069, 14.265342], [8.800862, 13.024219, 15.858818], [5.997542, 16.231484, 12.866618], [6.706978, 18.246375, 14.255069], [4.603645, 17.842786, 15.856413], [6.679111, 12.630523, 12.877537], [7.40091, 14.633497, 14.259626], [5.29433, 14.235275, 15.86163], [7.371634, 9.009304, 12.869665], [8.085872, 11.014009, 14.25569], [5.980727, 10.614011, 15.854877], [8.059495, 5.391011, 12.874597], [8.77504, 7.402504, 14.259404], [6.665834, 6.999422, 15.854033], [8.741401, 1.77117, 12.875632], [9.460702, 3.782168, 14.254384], [7.356117, 3.386368, 15.85606], [3.176756, 13.829435, 12.8792], [3.892244, 15.836548, 14.251088], [11.626468, 15.440012, 15.861048], [3.864821, 10.214244, 12.87153], [4.578654, 12.225522, 14.264949], [2.470792, 11.817829, 15.856292], [4.547878, 6.591813, 12.866911], [5.267885, 8.605152, 14.249913], [3.159853, 8.20237, 15.852022], [5.234048, 2.982448, 12.87017], [5.948202, 4.987833, 14.253808], [3.845553, 4.593611, 15.856815], [8.812976, 18.650783, 12.881284], [6.640896, 1.376061, 14.261718], [4.534097, 0.972532, 15.858509], [10.871263, 7.802892, 12.864654], [1.760063, 9.807412, 14.247288], [9.491702, 9.411914, 15.855794], [1.72974, 4.185015, 12.869457], [2.441417, 6.197722, 14.24962], [10.177177, 5.794205, 15.854722], [2.412904, 0.568339, 12.882209], [3.134828, 2.581634, 14.260797], [1.026892, 2.180317, 15.856774], [12.316873, 17.443693, 12.869285], [0.308051, 0.170082, 14.255772], [10.935328, 19.050753, 15.861064]]}}, "run_times": ["r²SCAN+rVV10 relaxation of a free sheet in VASP, on 8×8 k-points (4 atoms): 1,366 s on 16 vCPUs (AMD EPYC).", "r²SCAN and HSE06 bands of a free sheet in VASP, on 12×10 k-points (4 atoms): 320 s on 16 vCPUs (AMD EPYC).", "r²SCAN bands of a free sheet with spin–orbit coupling in VASP, on 36×30 k-points (4 atoms): 1,749 s on 16 vCPUs (AMD EPYC).", "r²SCAN+rVV10 relaxation of a free sheet in VASP, on 9×9 k-points (3 atoms): 1,118 s on 16 vCPUs (AMD EPYC).", "r²SCAN and HSE06 bands of a free sheet in VASP, on 12×12 k-points (3 atoms): 145 s on 16 vCPUs (Intel Xeon).", "r²SCAN bands of a free sheet with spin–orbit coupling in VASP, on 24×24 k-points (3 atoms): 318 s on 16 vCPUs (Intel Xeon).", "r²SCAN+rVV10 search for the stack's spacing in VASP, on 3×2 k-points (92 atoms): 10,495 s on 60 vCPUs (AMD EPYC).", "r²SCAN+rVV10 relaxation of the stack in VASP, on 3×2 k-points, 2 runs (92 atoms): 3,362 to 5,483 s each on 60 vCPUs (AMD EPYC).", "r²SCAN+rVV10 energy and dipole of the stack in VASP, on 3×2 k-points (92 atoms): 2,514 s on 60 vCPUs (Intel Xeon).", "r²SCAN+rVV10 energy and dipole of the stack's lower sheet in VASP, on 3×2 k-points (44 atoms): 673 s on 60 vCPUs (AMD EPYC).", "r²SCAN+rVV10 energy and dipole of the stack's upper sheet in VASP, on 3×2 k-points (48 atoms): 1,042 s on 60 vCPUs (AMD EPYC)."]}